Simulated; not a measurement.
{"formula": "DyNiGe", "space_group": "Pnma", "property": "phonon-limited electrical resistivity", "method": {"name": "Harmonic phonons and their coupling to the electrons by linear response in r²SCAN, without spin–orbit coupling, and then the Boltzmann equation, whose result our own script scales to the converged plasma energy", "program": "our DFT code", "known_error": "In our tests it gave 0.35 to 1.6 times the measured resistivities of 37 compounds, and typically 0.85 times, but no crystal in those tests has 4f moments."}, "notes": ["The mesh of phonons stands for a supercell 11 Å wide. The electrons' smearing of 0.4 eV, with which the phonons were calculated, can hide a weak charge-density wave. For the sums over the Fermi surface, the phonons and their coupling were interpolated onto a much denser mesh.", "The resistivity that is given without an axis is the inverse of the conductivity's mean over directions, the mean free path is a mean too, and the plasma energy a root mean square.", "The mean free path isn't scaled to the converged plasma energy, and its convergence with the mesh for the Fermi surface wasn't checked. With an eighth of the points on the mesh for the Fermi surface, the resistivity comes out within 1%, and the wire's differs by under 1%. The full mesh's density of states is within 3% of the converged one. The phonons' own mesh wasn't refined. At q = (0, 0, 0.5), q = (0, 0.5, 0.5), q = (0.5, 0, 0.5) and q = (0.5, 0.5, 0.5) in the reciprocal axes of the cell that is given, where a distortion would double the primitive cell, the phonons are merely interpolated, so an instability there could be missed.", "The 4f moments of Dy, which would scatter the carriers too, are left out.", "In our tests on 20 superconductors, λ in r²SCAN was typically 1.5 times the value inferred from experiment.", "The remaining notes are on the crystal's structure and ground state.", "Dy is calculated as trivalent, with its 4f electrons held in the core, so their moment and levels are left out. Its PAW file is pslibrary's, regenerated with an added f projector that was set by agreement with VASP."], "caution": "The crystal's structure or ground state is in some doubt; see the notes after the results.", "values": {"resistivity_300K_microohm_cm": 43, "resistivity_by_axis_300K_microohm_cm": {"a": 57, "b": 31, "c": 50}, "resistivity_rise_300K_percent_per_K": 0.35, "resistivity_77K_microohm_cm": 7.7, "resistivity_of_8nm_wire_along_best_of_three_axes_300K_microohm_cm": 42, "current_weighted_mean_free_path_300K_nm": 4.4, "drude_lifetime_300K_fs": 8.8, "electronic_thermal_conductivity_by_wiedemann_franz_300K_W_per_m_K": 17, "plasma_energy_eV": 3.6, "plasma_energy_by_axis_eV": {"a": 3.2, "b": 4.2, "c": 3.3}, "root_mean_square_fermi_speed_1e6_m_per_s": 0.39, "states_of_both_spins_at_fermi_level_per_eV_per_atom": 0.56, "electron_phonon_coupling_lambda": 0.47, "transport_electron_phonon_coupling": 0.48, "phonon_energy_below_which_half_of_the_transport_coupling_lies_meV": 13, "phonon_energy_below_which_half_of_the_resistivity_at_77K_lies_meV": 12}, "structure": {"cell": {"a": 6.907, "b": 4.204, "c": 7.219}, "sites": [["Dy", "4c", 0.0084, 0.25, 0.2072], ["Ni", "4c", 0.3086, 0.25, 0.9189], ["Ge", "4c", 0.1975, 0.25, 0.5891]], "relaxed_in": "r²SCAN", "starting_structure": "a calculated one from the Materials Project"}, "ground_state": {"method": "r²SCAN", "program": "our DFT code", "energy_above_hull_meV_per_atom": 0, "magnetic_order_without_4f_moments": "none"}, "notes_on_the_results": {"notes": ["In μΩ cm, the resistivity is 1207 times the transport coupling, λ_tr, over the square of the plasma energy in eV, times 0.97 for how fully 300 K excites the phonons, and times 0.99 for the rest: the current favours the states that scatter least, and the bands change within kT of the Fermi level. The rise with temperature and the value at 77 K are by Ziman's formula, which at 77 K lay 10 to 80% above the full Boltzmann equation in our tests.", "The wire is a square one along b, the best of three directions at right angles, whose walls scatter every electron diffusely. Wires in other directions may differ: in our two tests on cubic metals, they gave up to 7% more in NiAl, and about twice as much in ReO₃.", "The remaining notes are on the crystal's structure and ground state.", "Learned potentials relaxed some other structures of this formula and put them higher, and DFT didn't calculate them, so one may still be lower."]}, "run_times": {"this_property": ["Our DFT code, r²SCAN single point, 2 runs (12 atoms): 19 s (48 k-points) and 63 s (400 k-points) on 4 vCPUs (Intel Xeon).", "Our DFT code, r²SCAN relaxation (12 atoms, 180 k-points, 2 steps): 8 s on 16 vCPUs (AMD EPYC).", "Our DFT code, r²SCAN DFPT electron–phonon coupling with its ground state, Boltzmann resistivity and Eliashberg equations (12 atoms, 216 k-points, 8-point q-mesh, 4,096-point fine k- and q-mesh): 60 min on 60 vCPUs (Intel Xeon).", "Together these used 60 vCPU-hours."]}}